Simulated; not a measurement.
{"formula": "BiTi8O7", "space_group": "Cmmm", "property": "surface energy and work function", "of": {"face": "(1 1 0)", "terminations": ["half a plane of O, with O at 0.17 Å and Ti at 0.83 Å beneath it as cut", "half a plane of O, with Ti at 1.17 Å beneath it as cut"]}, "method": {"name": "r²SCAN on a slab", "program": "dft"}, "notes": ["The cut leaves half of one plane on each side, and a face that ends in a whole plane can have very different values.", "The slab's two sides differ, so its energy and stress are their means, and any pair of numbers is in the order of the terminations.", "The slab is bare and stoichiometric. A learned potential (PET-OMat) chose its cut and starting positions, from which r²SCAN relaxed it, with its middle held.", "The values leave out spin–orbit coupling.", "The remaining notes are on the crystal's structure and ground state.", "Without a U, r²SCAN can turn an insulating oxide or halide with moments into a metal."], "caution": "Some of these results are doubtful; see the notes after them.", "values": {"mean_surface_energy_J_per_m2": null, "work_function_eV": null}, "structure": {"cell": {"a": 7.791, "b": 16.872, "c": 3.02}, "sites": [["Bi", "2a", 0, 0, 0], ["Ti", "4h", 0.328, 0, 0.5], ["Ti", "4j", 0, 0.2957, 0.5], ["Ti", "8p", 0.1841, 0.1713, 0], ["O", "2b", 0.5, 0, 0], ["O", "4j", 0, 0.1778, 0.5], ["O", "8q", 0.1777, 0.3795, 0.5]], "relaxed_in": "r²SCAN", "starting_structure": "a calculated one from the Materials Project", "slab": {"atoms": 64, "thickness_A": 14.1, "surface_cell": {"a": 3.02, "b": 18.58, "gamma": 90.0}}}, "ground_state": {"method": "r²SCAN", "program": "dft", "energy_above_hull_meV_per_atom": 29, "magnetic_order": "ferromagnetic", "kind_of_order_is_decided_in_this_method": false}, "notes_on_the_results": {"notes": ["The slab, or the cell that it's set against, may not have kept the crystal's state of spins and orbitals. So its figures are unreliable, and none is given as a value.", "The cut breaks 17.8 Ti–Ti (2.87 to 2.96 Å), 16.0 Ti–O (1.99 to 2.09 Å) and 10.7 Bi–Ti (2.97 to 3.23 Å) bonds per nm², for the two new faces together.", "The remaining notes are on the crystal's structure and ground state.", "The magnetic order is undecided, since the lowest states are too close to rank with confidence. DFT often gives a metal weak moments that the real one lacks, so this one's may not be real."], "on_the_method": {"known_error": "None applies, since it gives no value."}}, "run_times": {"this_property": ["The learned potential PET-OMat, first guess at the structure, which DFT may not use (16 atoms): 10 s on 4 vCPUs (AMD EPYC).", "The learned potential PET-OMat, screening and relaxations of candidate slabs, 3 runs (at most 96 atoms): from 94 s (1 face) to 2.7 min (12 faces) on 16 vCPUs (AMD EPYC), summing to 6.0 min.", "r²SCAN relaxation in a fixed cell, 3 runs (spin-polarised, cell with vacuum): from 6.9 min (32 atoms, 60 k-points, 6 steps) to 67 min (96 atoms, 18 k-points, 9 steps) on 16 vCPUs (AMD EPYC), summing to 1.7 h.", "r²SCAN relaxation in a fixed cell, 2 runs (spin-polarised, cell with vacuum, 7 steps): 39 min (32 atoms, 48 k-points) and 4.2 h (64 atoms, 24 k-points) on 32 vCPUs.", "r²SCAN single point, 8 runs (spin-polarised): from 75 s (16 atoms, 1,008 k-points) to 20 min (48 atoms, 72 k-points, cell with vacuum) on 16 vCPUs, summing to 47 min.", "r²SCAN single point, 2 runs (spin-polarised, cell with vacuum): 12 min (96 atoms, 36 k-points) and 2.1 h (64 atoms, 54 k-points) on 32 vCPUs (Intel Xeon).", "r²SCAN relaxation in a fixed cell, with its SCF unconverged, 2 runs (spin-polarised, cell with vacuum): 18 min (32 atoms, 48 k-points, 2 steps) and 45 min (64 atoms, 24 k-points) on 16 vCPUs (AMD EPYC).", "r²SCAN single point, with its SCF unconverged (64 atoms, 54 k-points, spin-polarised, cell with vacuum): 76 min on 16 vCPUs (AMD EPYC).", "Together these used 307 vCPU-hours.", "These runs were for 5 cuts of its faces together."]}}